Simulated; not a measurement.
{"formula": "Y3UO7", "space_group": "Cmcm", "property": "orbital make-up of the electronic states", "method": {"name": "r²SCAN+U (U = 1 eV on uranium), with Löwdin's projections of the states", "program": "dft", "known_error": "We haven't tested it with a U on an f shell, and without a U another choice of orbitals often changes a share by 10 to 60% of itself, and typically moves a centre by 0.1 eV, or by 0.3 for an early metal's d and 0.7 for a metal's p."}, "notes": ["The DFT code projects the states on free atoms' orbitals, made orthogonal by Löwdin's method, and our own script averages over energy, so counts and shares are approximate.", "A shell's centre is the mean energy of the middle 80% of its filled states, over all its element's atoms, and its marks are the means around their 10% and 90% points. Its count includes its share of the bonds, so a formally empty shell has one too.", "What a shell has below the lowest energy that is counted, as in the 2s bands of N, O and F, is left out, so its count can be short.", "Energies are from the valence-band top, and states are counted down to −12 eV. A shell may have gaps between its marks, so its centre is a mean and needn't be a level. Weight in a distant band can pull a mark far out, and the centre too.", "The U lowers the filled states of the shell that it acts on and raises the empty ones, so these figures depend on its size.", "In reality the 5f states of U are much changed by spin–orbit coupling and by correlation, which are left out, so their figures are only a rough guide.", "The shares of the highest filled and the lowest empty state are means over any states that are degenerate with them. Those within 0.3 eV can differ, since a flatter band nearby can outweigh that state.", "The rest of the states lies in shells that aren't named, such as most elements' outer s, or in no orbital, as between the atoms. Most metals' empty p shells aren't projected on, so their neighbours' counts and shares take in part of that weight.", "The d shells of Y and U are wide enough to take in part of the neighbours' states, so their weight in the filled states can be too high.", "The remaining notes are on the crystal's structure and ground state.", "The ground state's moments on uranium are the spins alone, without the orbital moments that spin–orbit coupling brings. The real moments on uranium, and their order, may be quite different, or they may vanish.", "In our tests on UO₂, CeO₂ and CeF₃, the gap in r²SCAN+U was about 1 to 3 eV too narrow (against the measured gaps in Chen and Kaltsoyannis, J. Phys. Chem. C 126, 11426, 2022; Lukens et al., Chemical Science, 2023; and Itoh et al., Journal of Luminescence, 2009).", "With spin–orbit coupling a gap in r²SCAN+U is usually too narrow, so it needn't be nearer the real one than the gap without.", "r²SCAN+U can choose the wrong magnetic order, or give one to a crystal that really has none."], "caution": "The crystal's structure or ground state is in some doubt; see the notes after the results.", "structure": {"cell": {"a": 7.549, "b": 10.734, "c": 7.668}, "sites": [["Y", "4a", 0, 0, 0], ["Y", "8g", 0.232, 0.2627, 0.25], ["U", "4b", 0, 0.5, 0], ["O", "4c", 0, 0.1338, 0.25], ["O", "4c", 0, 0.4041, 0.25], ["O", "4c", 0, 0.8661, 0.25], ["O", "16h", 0.212, 0.3745, 0.5304]], "relaxed_in": "r²SCAN+U (U = 1 eV on uranium)", "starting_structure": "a calculated one from the Alexandria database"}, "values": {"filled_shells": {"Y 4d": {"electrons_per_atom": 1.1, "centre_eV": -3.42, "lower_mark_eV": -4.9, "upper_mark_eV": -1.9}, "U 6d": {"electrons_per_atom": 1.6, "centre_eV": -4.67, "lower_mark_eV": -5.6, "upper_mark_eV": -3.1}, "U 5f": {"electrons_per_atom": 2.6, "centre_eV": -1.85, "lower_mark_eV": -4.2, "upper_mark_eV": -0.1}, "O 2p": {"electrons_per_atom": 4.8, "centre_eV": -3.1, "lower_mark_eV": -4.9, "upper_mark_eV": -1.5}}, "shares_within_0.3_eV_of_the_valence_band_top_percent": {"U 5f": 96, "O 2p": 3, "Y 4d": 1, "the rest": 1}, "shares_within_0.3_eV_of_the_conduction_band_bottom_percent": {"U 5f": 86, "O 2p": 7, "Y 4d": 3, "U 6d": 1, "the rest": 2}, "shares_of_the_highest_filled_state_percent": {"U 5f": 95, "O 2p": 4}, "shares_of_the_lowest_empty_state_percent": {"U 5f": 87, "Y 4d": 6, "O 2p": 4, "the rest": 3}, "other_spins_edge_below_the_valence_band_top_eV": 0.91, "other_spins_edge_above_the_conduction_band_bottom_eV": 0.07, "top_and_bottom_have_opposite_spins": false}, "ground_state": {"method": "r²SCAN+U", "program": "dft", "energy_above_hull_meV_per_atom": 37, "magnetic_order": "ferromagnetic", "kind_of_order_is_decided_in_this_method": false}, "notes_on_the_results": {"notes": ["The remaining notes are on the crystal's structure and ground state.", "The magnetic order is undecided, since the lowest states are too close to rank with confidence.", "The electrons with a U may settle in several states, and this is the lowest that a search found in this cell."]}, "run_times": {"this_property": ["r²SCAN+U single point with density of states (22 atoms, 4×4×4 k-mesh, 648-point k-mesh for the density of states, spin-polarised): 2.6 min on 16 vCPUs (Intel Xeon)."]}}